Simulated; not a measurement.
{"formula": "Hf3GeO8", "space_group": "P-43m", "property": "dielectric response", "method": {"name": "r²SCAN perturbation theory, at 0 K", "program": "dft", "known_error": "In our tests against measurements, in r²SCAN, electronic permittivities under 5, in transition metals' compounds, were typically 10% off (4 crystals), and static ones under 20 were 4% off (85, mostly measured at room temperature)."}, "notes": ["The indices and the reflectance, at normal incidence, hold well below the gap and above the vibrations, and the polarisability is by Clausius and Mossotti's relation.", "Tensors have x along a and y in the plane of a and b, and a Born tensor is that of the atom at its site's listed position, with a row for each direction of the field. An element's sites are numbered in the structure's order.", "The listed frequencies are harmonic, at Γ and transverse, with each degenerate set given once. Stability away from Γ wasn't calculated.", "The static permittivity is for a cell that keeps its shape, so it leaves out any part from a piezoelectric strain.", "The values leave out spin–orbit coupling.", "The remaining notes are on the crystal's structure and ground state.", "The gap in r²SCAN is typically 20 to 30% too narrow, by our tests."], "values": {"static_permittivity": 19.7, "electronic_permittivity": 4.58, "ionic_permittivity": 15.1, "refractive_index": 2.14, "principal_refractive_indices": [2.14, 2.14, 2.14], "birefringence": 0.0, "reflectance_below_the_gap": 0.132, "electronic_polarisability_Å3_per_formula_unit": 16.6, "static_permittivity_tensor": [[19.7, 0, 0], [0, 19.7, 0], [0, 0, 19.7]], "electronic_permittivity_tensor": [[4.58, 0, 0], [0, 4.58, 0], [0, 0, 4.58]], "born_charges_e": [{"site": "Hf", "mean": 5.21, "tensor": [[6.18, 0, 0], [0, 4.73, 0], [0, 0, 4.73]]}, {"site": "Ge", "mean": 3.82}, {"site": "O1", "mean": -2.27, "tensor": [[-2.27, -0.11, -0.11], [-0.11, -2.27, -0.11], [-0.11, -0.11, -2.27]]}, {"site": "O2", "mean": -2.6, "tensor": [[-2.6, 0.53, 0.53], [0.53, -2.6, 0.53], [0.53, 0.53, -2.6]]}], "infrared_active_frequencies_cm-1": [180, 229, 258, 481, 540, 749], "permittivity_that_each_adds": [3.06, 6.04, 2.89, 1.19, 1.86, 0.06], "other_optical_frequencies_cm-1": [104, 285, 287, 437, 558, 702, 761], "highest_polar_longitudinal_frequency_cm-1": 771}, "structure": {"cell": {"a": 5.036}, "sites": [["Hf", "3c", 0, 0.5, 0.5], ["Ge", "1a", 0, 0, 0], ["O", "4e", 0.2043, 0.2043, 0.2043], ["O", "4e", 0.6997, 0.6997, 0.6997]], "relaxed_in": "r²SCAN", "starting_structure": "a calculated one from the Alexandria database"}, "ground_state": {"method": "r²SCAN", "program": "dft", "energy_above_hull_meV_per_atom": 13, "magnetic_order": "none"}, "notes_on_the_results": {"notes": ["Of the 15.1 that the ions add to the mean permittivity, 6.04 comes from the vibration at 229 cm⁻¹ (kinetic energy 77% O and 22% Ge), 3.06 from that at 180 cm⁻¹ (57% Hf, 31% Ge and 12% O) and 2.89 from that at 258 cm⁻¹ (63% Hf, 23% O and 14% Ge). The polar vibrations' mean frequency, weighted by what each adds and taken over inverse squares, is 239 cm⁻¹.", "The lowest optical vibration's kinetic energy is 91% Hf, and the highest one's 100% O."]}, "run_times": {"this_property": ["r²SCAN DFPT Γ-point phonons, permittivity and Born charges with their ground state (12 atoms, 5×5×5 k-mesh, 5×5×5 k-mesh for the density and further k-points of its own for the field's response): 22 s on 16 vCPUs (AMD EPYC)."]}}